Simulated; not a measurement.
{"formula": "Ga3Ge", "space_group": "P4/mmm", "property": "Bader charges", "method": {"name": "r²SCAN, with Bader's analysis of the density", "program": "our DFT code", "known_error": "In our tests on over 100 crystals, our DFT code's and VASP's mean charges of an element differed by 0.01 e in the median, and by about 0.3 e at most, in perchlorates, where our DFT code's match a calculation with all the electrons."}, "notes": ["Sites are numbered by element in the order of the structure's list, and are given only where an element's atoms differ by 0.05 e or more.", "A Bader charge is not an oxidation state: in a salt it's usually smaller, and in an alloy it also counts how the atoms share the space.", "Our own script averages the atoms' charges, and gives any maximum of the density on a bond between two like atoms of a non-metal or metalloid to those atoms.", "Electrons between the atoms, as in an electride, count as an atom's unless the density has a maximum there."], "values": {"mean_charges_e": {"Ga": 0.06, "Ge": -0.17}, "charges_of_unlike_sites_e": {"Ga1": 0.0, "Ga2": 0.08}, "mean_basin_volumes_Å3": {"Ga": 17.8, "Ge": 19.8}}, "structure": {"cell": {"a": 5.132, "c": 2.782}, "sites": [["Ga", "1a", 0, 0, 0], ["Ga", "2e", 0, 0.5, 0.5], ["Ge", "1c", 0.5, 0.5, 0]], "relaxed_in": "r²SCAN", "starting_structure": "a calculated one from the Alexandria database"}, "ground_state": {"method": "r²SCAN", "program": "our DFT code", "energy_above_hull_meV_per_atom": 251, "magnetic_order": "none"}, "notes_on_the_results": {"notes": ["The remaining notes are on the crystal's structure and ground state.", "The crystal's relaxation began in space group Pmm2 with 4 atoms in the primitive cell, and ended within 0.03 Å of the higher symmetry of space group P4/mmm."]}, "run_times": {"this_property": ["Our DFT code, r²SCAN single point with Bader charges (4 atoms, 2,754 k-points): 31 s on 4 vCPUs (AMD EPYC)."]}}